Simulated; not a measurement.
{"formula": "BaErAgS3", "space_group": "C2/m", "property": "vacancy", "of": {"defect": "Ba vacancy", "charge": 0}, "method": {"name": "r²SCAN supercell, relaxed in a fixed cell", "program": "our DFT code", "known_error": "In 25 pure metals the vacancy's energy was 0.3 eV from the measured one on average and up to 1.1 eV off, and five vacancies other than O's in compounds with a gap were 0.2 to 1.1 eV too low; no alloy or metallic compound was checked, and of magnetic compounds only two oxides, whose O vacancies were 0.3 and 0.9 eV too high."}, "notes": ["It is in a supercell of 72 atoms that repeats every 12.1 Å.", "The 4f electrons of Er are held in the core, so a vacancy's electrons or holes can't change their number here. If they do in the real crystal, the vacancy takes less energy.", "In the compound the chemical potential of Ba is at most its element's, and wherever it is lower, the vacancy costs less by as much.", "This functional tends to spread holes that may really be localised, with a distortion and a deep level, and no starting structure was made to localise a single one.", "Only the neutral defect was calculated, though in a crystal with a gap a charged one may cost less.", "The remaining notes are on the crystal's structure and ground state.", "Er is calculated as trivalent, with its 4f electrons held in the core, so their moment and levels are left out. Its PAW file is pslibrary's, regenerated with an added f projector that was set by agreement with VASP.", "r²SCAN puts Cu's and Ag's filled d levels too high, so such a compound's gap is typically 0.6 to 1.1 eV too narrow, and can close."], "caution": "Some of these results are doubtful; see the notes after them.", "values": {"formation_energy_with_its_atom_put_in_its_element_eV": 6.08, "the_same_with_no_atom_moved_eV": 6.92, "element_as": "bcc Ba (space group Im-3m)", "change_of_net_moment_without_4f_moments_muB": 0.0}, "structure": {"cell": {"a": 17.442, "b": 4.03, "c": 8.553, "beta": 102.87}, "sites": [["Ag", "4i", 0.0188, 0, 0.7104], ["Ba", "4i", 0.3642, 0, 0.9296], ["Er", "4i", 0.3363, 0, 0.4198], ["S", "2a", 0, 0, 0], ["S", "2d", 0, 0.5, 0.5], ["S", "4i", 0.1748, 0, 0.3707], ["S", "4i", 0.1763, 0, 0.7997]], "relaxed_in": "r²SCAN", "starting_structure": "a measured one from the Crystallography Open Database"}, "ground_state": {"method": "r²SCAN", "program": "our DFT code", "energy_above_hull_meV_per_atom": 11, "magnetic_order_without_4f_moments": "none"}, "notes_on_the_results": {"notes": ["Relaxing moves the nearest atoms: 7 S by 0.06 Å outwards on average. The distances that shorten by 0.4 Å or more, to under 3.6 Å, are 2 Ag–Ag from 4.03 to 2.91 Å, 2 Ag–Er from 4.10 to 3.56 Å and 2 Ag–S from 3.29 to 2.78 Å. Further out, 4 Ag move by 0.6 to 0.8 Å.", "The crystal's gap in r²SCAN is 1.26 eV, and the vacancy leaves 2.0 holes in the valence band or near it. Electrons or holes crowd the band of so small a cell, and an estimate of that, 0.47 eV, has been taken off the energy. Even so, the vacancy's energy can lie 0.5 eV from a lone one's.", "A learned potential (PET-OMat) gave DFT its first guess. It also pushed the atoms around this vacancy to look for other minima, and the lowest that it reached in that way led DFT to a higher form. From the undistorted crystal, DFT reached the same energy. Four further starting structures for DFT had a new bond between two of the vacancy's anions. Those gave no clearly lower form. Also relaxed: the same site from a pushed guess, 0.15 eV higher, but 0.11 eV lower without our estimates for crowded bands (its largest move is Ag's 2.94 Å and its shortest new contact is Ag–S at 2.56 Å); the same site from a starting structure with bonded anions, 0.60 eV higher (its largest move is S's 0.97 Å and its shortest new contact is S–S at 2.15 Å). A hybrid might put the form with bonded anions lowest, since a functional without exact exchange favours holes that are spread out. HSE with 34.5% exact exchange and spin–orbit coupling puts the Te–Te pair of CdTe's Cd vacancy 0.52 eV under the tetrahedral form (Kavanagh et al., arXiv:2103.00984)."]}, "run_times": {"this_property": ["The learned potential PET-OMat, relaxations of a supercell with a vacancy (71 atoms, 1 defect position): 77 s on 16 vCPUs (Intel Xeon).", "Our DFT code, r²SCAN relaxation in a fixed cell, 11 runs (4 k-points): from 32 s (71 atoms, 6 steps) to 3.2 min (71 atoms, 26 steps) on 16 vCPUs (AMD EPYC), summing to 19 min.", "Our DFT code, r²SCAN single point, 19 runs (71 atoms): from 12 s (4 k-points) to 85 s (12 k-points, spin-polarised) on 16 vCPUs (AMD EPYC), summing to 14 min.", "Our DFT code, r²SCAN single point, 2 runs (12 atoms): 11 s (24 k-points) and 33 s (72 k-points) on 4 vCPUs (AMD EPYC).", "Together these used 9.1 vCPU-hours.", "Its runs, timed or not, include those on the perfect crystal, but not any shared ones behind its element's energy."]}}